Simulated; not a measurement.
{"formula": "Cu2BeSiSe4", "space_group": "I-42m", "property": "self-trapping of a carrier as a small polaron", "of": {"carrier": "hole"}, "method": {"name": "r²SCAN supercell at one k-point, searched from several distortions in PBEsol, with the carrier's self-interaction avoided by taking its energy from an orbital of the distorted, neutral cell and its forces from a run with a twentieth of it", "program": "VASP 6.6.1, with our DFT code for the permittivities", "known_error": "In 34 cases in oxides and halides, of which only three were free holes, it agreed with measurement on whether a carrier traps itself."}, "notes": ["A starting distortion around a single atom was calculated for Cu and Se, and for no other element.", "The remaining notes are on the crystal's structure and ground state.", "Another structure of this formula, one from our own calculations in space group I-4, lies 34 meV per atom below the crystal.", "r²SCAN puts Cu's and Ag's filled d levels too high, so such a compound's gap is typically 0.6 to 1.1 eV too narrow, and can close."], "values": {"trapping_energy_eV": 0.0}, "structure": {"cell": {"a": 5.312, "c": 11.176}, "sites": [["Cu", "4d", 0, 0.5, 0.25], ["Be", "2a", 0, 0, 0], ["Si", "2b", 0, 0, 0.5], ["Se", "8i", 0.247, 0.247, 0.1187]], "relaxed_in": "r²SCAN", "starting_structure": "a calculated one, made by putting other elements into a structure from the Materials Project or the Crystallography Open Database and relaxing it with the learned potential PET-OMat"}, "ground_state": {"method": "r²SCAN", "program": "our DFT code", "energy_above_hull_meV_per_atom": 37, "magnetic_order": "none"}, "notes_on_the_results": {"notes": ["The supercell has 48 atoms, and its images lie 10.1 Å apart. In that cell, at one mean-value k-point, away from Γ, VASP relaxed five starting distortions with PBEsol, in which none bound the hole, and then the likeliest of them with r²SCAN. In r²SCAN, at that k-point, the undistorted cell's highest filled orbital is 58% on Cu and 42% on Se, counting only what lies within spheres about the atoms.", "No self-trapped hole was found. From the likeliest starting structure it spread too far to count as localised in both functionals, even when the forces that it exerts on the atoms were artificially increased. So the trapping energy is given as 0. A large polaron, wider than the cell, isn't ruled out."]}, "run_times": {"this_property": ["Our DFT code, r²SCAN single point (8 atoms, 75 k-points): 9 s on 4 vCPUs (AMD EPYC).", "Our DFT code, r²SCAN DFPT Γ-point phonons, permittivity and Born charges with their ground state (8 atoms, 147 k-points, 9×9×9 k-mesh for the density and further k-points of its own for the field's response): 55 s on 16 vCPUs (AMD EPYC)."]}}